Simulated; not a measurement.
{"material": "amorphous Si₉₁Al₉ oxynitride with 47% N", "family": "silicate glasses and oxynitrides", "design": {"base": "Si", "second": "Al", "second_percent": 9, "third": null, "third_percent": 0, "fourth": null, "fourth_percent": 0, "nitrogen": 47}, "nominal_atomic_percent": {"Al": 3.48, "N": 28.8, "O": 32.48, "Si": 35.23}, "method": "One cell of this glass, which learned potentials quenched from the melt and DFT then relaxed. One cell's values scatter about the glass's. Springs kept the hot anions from pairing. So fast a quench leaves more disorder than a real glass has, and the composition may really crystallise or unmix. VASP then calculated the cells in r²SCAN+rVV10 at one k-point, without spin. A cell counts as relaxed if no force is over 0.15 eV/Å. A learned potential proposes how the ions follow a strain or a field, and directions in which it slides are pinned. That can leave one cell's modulus a fifth too high. The moduli are Voigt's averages, an upper bound. Neighbours are counted within 1.32 times the cation's usual distance to its three nearest anions, and their means are over the cations. The mean bond length averages each kind of bond's median. The formation energy is from the elements' crystals and molecules, whose runs had their own cutoff and k-meshes, with no correction. The electrons' responses are plain r²SCAN's. The spectrum is of independent electrons on a finer mesh, with the empty bands raised by HSE06's shift. Tauc's line is fitted where α is 30,000 to 200,000 per cm, and no gap is given where it ends well below the cells' lowest transitions. The index is at 633 nm, from ε∞ in a finite field, with that spectrum's dispersion.", "check_against_measurements": {"summary": "Against measurements on dense films and bulk glasses of oxides and oxynitrides, this method's mean error, and its root-mean-square error in a change, were: density 1% low and 5% (45 cases); Young's modulus 18% low and 21% (29 cases); index 1% high and 3% (34 cases); dielectric constant κ 3% low and 37% (76 cases); Tauc gap 13% low and 23% (31 cases, and 1 with no value). Over amorphous materials of all sorts, they were 1% high and 2% for 50 bond lengths, and 1% high and 13% for 53 coordination numbers. No formation energy or thermal conductivity was compared.", "properties": {"density": {"bar": "met", "least_change_taken_as_resolved": "12%"}, "Young's modulus": {"bar": "missed, with an error in a change of 21% (23% among films), against a bar of 11% and 64% for predicting no change", "least_change_taken_as_resolved": "26%"}, "refractive index": {"bar": "missed, with an error in a change of 4.1% among films, against a bar of 3.5% and 19% for predicting no change", "least_change_taken_as_resolved": "7%"}, "dielectric constant κ": {"bar": "missed, with an error in a change of 37% (45% among films), against a bar of 15% and 90% for predicting no change", "least_change_taken_as_resolved": "57%"}, "Tauc gap": {"bar": "missed, with an error in a change of 23%, against a bar of 9% and 39% for predicting no change", "least_change_taken_as_resolved": "26%"}, "mean bond length": {"bar": "missed, with an error in a change of 2.7% among films, against a bar of 2% and 22% for predicting no change", "least_change_taken_as_resolved": "4%"}, "mean coordination number": {"bar": "missed, with an error in a change of 13% (15% among films), against a bar of 10% and 69% for predicting no change", "least_change_taken_as_resolved": "17%"}}}, "atoms_in_the_cell": {"Al": 4, "N": 28, "O": 32, "Si": 34}, "density_g_per_cm3": 2.819, "youngs_modulus_gpa": 160.8, "mean_coordination": 4.026, "mean_bond_length_angstrom": 1.701, "formation_energy_ev_per_atom": -1.992, "static_dielectric_constant": 6.94, "refractive_index": 1.779, "tauc_gap_ev": 5.197, "bulk_modulus_gpa": 107.52, "shear_modulus_gpa": 64.282, "electronic_dielectric_constant": 3.1, "hse06_gap_between_levels_at_gamma_ev": 4.571, "failures": [], "structure_from_the_learned_potential": {"cubic_cell_side_angstrom": 10.509, "positions_angstrom": {"Al": [[4.651, 0.68, 8.727], [7.805, 8.053, 8.769], [0.247, 6.014, 2.398], [9.25, 5.893, 10.392]], "N": [[8.387, 7.463, 10.434], [8.304, 3.935, 3.776], [3.029, 0.475, 1.28], [5.779, 4.553, 7.619], [2.348, 7.946, 4.469], [5.996, 1.546, 7.845], [4.738, 10.141, 4.285], [10.355, 1.796, 4.245], [6.804, 3.545, 1.589], [3.616, 6.01, 6.216], [9.444, 7.404, 2.694], [10.009, 9.407, 4.609], [6.128, 5.291, 4.779], [8.815, 0.701, 6.448], [3.925, 8.705, 6.71], [3.896, 8.827, 1.938], [5.772, 0.756, 2.011], [9.279, 8.645, 7.769], [6.968, 2.689, 5.922], [4.611, 6.936, 3.709], [2.87, 1.881, 3.868], [1.953, 6.772, 2.218], [7.75, 0.265, 3.832], [7.094, 6.281, 2.293], [2.004, 10.391, 5.209], [4.088, 9.577, 9.459], [2.265, 3.359, 0.154], [7.184, 8.144, 4.38]], "O": [[8.981, 0.448, 9.093], [1.982, 8.408, 0.02], [0.346, 4.526, 3.328], [8.504, 4.183, 7.583], [4.292, 3.036, 6.053], [4.19, 2.869, 1.737], [0.672, 10.428, 7.516], [7.547, 6.649, 7.736], [1.169, 7.975, 6.51], [3.46, 0.649, 7.155], [4.286, 1.869, 9.876], [8.438, 0.85, 1.178], [6.439, 10.244, 6.122], [1.755, 1.596, 8.91], [10.155, 2.36, 10.44], [5.567, 2.857, 3.823], [10.327, 6.054, 7.717], [4.641, 6.878, 8.517], [3.263, 4.559, 8.424], [0.434, 3.793, 8.473], [7.535, 4.972, 9.74], [1.514, 2.176, 6.295], [7.459, 2.47, 9.866], [3.529, 4.475, 4.029], [9.157, 4.91, 1.345], [3.131, 5.992, 10.504], [10.283, 4.09, 5.784], [6.319, 8.909, 8.422], [7.299, 9.042, 1.758], [5.084, 4.283, 10.234], [9.495, 7.004, 5.446], [0.454, 6.14, 0.273]], "Si": [[4.237, 10.425, 2.544], [5.659, 2.453, 2.202], [3.211, 9.441, 0.417], [8.09, 7.608, 1.576], [1.896, 6.869, 0.549], [6.606, 3.757, 10.422], [6.321, 6.752, 3.737], [3.902, 2.973, 4.458], [1.532, 1.515, 4.761], [7.379, 0.102, 2.136], [5.639, 2.967, 6.985], [1.823, 1.051, 7.4], [1.109, 8.999, 5.006], [7.304, 5.146, 8.063], [2.881, 7.531, 6.048], [3.68, 10.126, 5.717], [6.481, 9.741, 4.596], [0.989, 2.826, 9.643], [3.317, 2.032, 0.639], [9.971, 3.574, 4.254], [10.069, 4.478, 7.309], [6.877, 3.752, 4.66], [7.854, 4.718, 2.286], [8.751, 1.549, 10.258], [10.068, 7.444, 6.918], [8.985, 7.988, 4.227], [3.204, 7.62, 2.982], [3.448, 4.488, 10.044], [4.34, 5.517, 7.69], [4.41, 5.611, 4.738], [9.253, 0.503, 4.736], [7.151, 1.121, 6.646], [9.578, 10.299, 7.714], [4.764, 8.492, 8.316]]}}, "structure_relaxed_by_dft": {"cubic_cell_side_angstrom": 10.503, "positions_angstrom": {"Al": [[4.645, 0.686, 8.724], [7.803, 8.056, 8.767], [0.224, 5.989, 2.359], [9.232, 5.894, 10.37]], "N": [[8.374, 7.468, 10.428], [8.307, 3.931, 3.777], [3.033, 0.483, 1.272], [5.781, 4.554, 7.619], [2.344, 7.94, 4.466], [5.993, 1.536, 7.845], [4.741, 10.121, 4.282], [10.357, 1.79, 4.245], [6.806, 3.549, 1.592], [3.609, 5.998, 6.213], [9.438, 7.403, 2.69], [10.001, 9.398, 4.617], [6.118, 5.285, 4.769], [8.813, 0.697, 6.446], [3.927, 8.696, 6.699], [3.873, 8.825, 1.935], [5.766, 0.763, 2.013], [9.282, 8.64, 7.767], [6.966, 2.683, 5.924], [4.602, 6.934, 3.706], [2.901, 1.848, 3.876], [1.937, 6.767, 2.21], [7.744, 0.263, 3.835], [7.087, 6.283, 2.298], [2.002, 10.38, 5.216], [4.073, 9.577, 9.447], [2.263, 3.368, 0.16], [7.184, 8.136, 4.385]], "O": [[8.966, 0.442, 9.089], [1.963, 8.417, 0.01], [0.361, 4.512, 3.309], [8.504, 4.175, 7.568], [4.296, 3.045, 6.056], [4.19, 2.877, 1.739], [0.676, 10.428, 7.5], [7.557, 6.646, 7.737], [1.171, 7.954, 6.51], [3.463, 0.644, 7.157], [4.279, 1.889, 9.862], [8.43, 0.855, 1.18], [6.433, 10.232, 6.13], [1.749, 1.59, 8.919], [10.143, 2.366, 10.43], [5.568, 2.858, 3.826], [10.323, 6.043, 7.718], [4.628, 6.876, 8.512], [3.265, 4.547, 8.422], [0.445, 3.78, 8.456], [7.556, 4.968, 9.74], [1.534, 2.181, 6.292], [7.447, 2.466, 9.86], [3.52, 4.468, 4.024], [9.163, 4.941, 1.358], [3.121, 6.006, 10.487], [10.293, 4.089, 5.771], [6.315, 8.909, 8.429], [7.278, 9.04, 1.77], [5.085, 4.303, 10.237], [9.493, 6.993, 5.444], [0.445, 6.138, 0.254]], "Si": [[4.233, 10.425, 2.544], [5.661, 2.459, 2.202], [3.201, 9.44, 0.411], [8.082, 7.613, 1.575], [1.882, 6.876, 0.543], [6.605, 3.76, 10.42], [6.312, 6.751, 3.738], [3.905, 2.969, 4.46], [1.542, 1.507, 4.759], [7.37, 0.108, 2.14], [5.642, 2.961, 6.992], [1.831, 1.056, 7.404], [1.107, 8.989, 5.006], [7.308, 5.14, 8.056], [2.88, 7.519, 6.042], [3.682, 10.119, 5.709], [6.479, 9.727, 4.605], [0.991, 2.832, 9.644], [3.314, 2.04, 0.639], [9.976, 3.569, 4.242], [10.072, 4.468, 7.298], [6.883, 3.753, 4.67], [7.853, 4.724, 2.293], [8.744, 1.548, 10.252], [10.063, 7.435, 6.92], [8.984, 7.979, 4.222], [3.191, 7.61, 2.971], [3.445, 4.496, 10.046], [4.337, 5.512, 7.685], [4.4, 5.604, 4.734], [9.248, 0.497, 4.734], [7.149, 1.118, 6.647], [9.577, 10.294, 7.71], [4.757, 8.489, 8.31]]}}, "run_times": ["melt and quench on the learned potential PET-MAD-S 1.6 (with VASP's single points, to correct its pressure), 6 runs (98 to 103 atoms): 5,104 to 6,207 s each on 4 vCPUs (AMD EPYC).", "r²SCAN+rVV10 relaxation in VASP, 6 runs (98 to 103 atoms): 171 to 630 s each on 16 vCPUs (AMD EPYC, Intel Xeon).", "r²SCAN response to a field in VASP, 4 runs (98 to 103 atoms): 836 to 994 s each on 16 vCPUs (AMD EPYC).", "r²SCAN+rVV10 force constants in VASP, 4 runs (98 to 103 atoms): 359 to 651 s each on 16 vCPUs (AMD EPYC).", "r²SCAN+rVV10 elastic constants in VASP, 6 runs (98 to 103 atoms): 542 to 917 s each on 16 vCPUs (AMD EPYC, Intel Xeon).", "HSE06 levels in VASP, 4 runs (98 to 103 atoms): 90 to 147 s each on 16 vCPUs (AMD EPYC, Intel Xeon).", "r²SCAN optical spectrum in VASP, 4 runs (98 to 103 atoms): 350 to 588 s each on 16 vCPUs (AMD EPYC, Intel Xeon)."]}